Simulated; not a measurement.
{"formula": "SrCaCr(PO4)2", "space_group": "P-1", "property": "Bader charges", "method": {"name": "r²SCAN+U (U = 1 eV on Cr), with Bader's analysis of the density", "program": "our DFT code", "known_error": "In our tests on over 100 crystals, our DFT code's and VASP's mean charges of an element differed by 0.01 e in the median, and by about 0.3 e at most, in perchlorates, where our DFT code's match a calculation with all the electrons."}, "notes": ["A Bader charge is not an oxidation state: in a salt it's usually smaller, and in an alloy it also counts how the atoms share the space.", "Our own script averages the atoms' charges, and gives any maximum of the density on a bond between two like atoms of a non-metal or metalloid to those atoms.", "The remaining notes are on the crystal's structure and ground state.", "In our tests on oxides, the gap in r²SCAN with a U missed measured ones by 0.5 eV on average, and was about as often too wide as too narrow.", "r²SCAN+U can choose the wrong magnetic order, or give one to a crystal that really has none."], "values": {"mean_charges_e": {"Sr": 1.71, "Ca": 1.64, "Cr": 1.47, "P": 3.86, "O": -1.57}, "mean_basin_volumes_Å3": {"Sr": 17.1, "Ca": 11.8, "Cr": 10.9, "P": 2.8, "O": 14.9}}, "structure": {"cell": {"a": 5.87, "b": 6.677, "c": 9.322, "alpha": 107.83, "beta": 105.42, "gamma": 95.33}, "sites": [["Sr", "2i", 0.1939, 0.1989, 0.4257], ["Ca", "2i", 0.4665, 0.5813, 0.8282], ["Cr", "2i", 0.1373, 0.8469, 0.037], ["P", "2i", 0.131, 0.5914, 0.2738], ["P", "2i", 0.3622, 0.0273, 0.7886], ["O", "2i", 0.1086, 0.4063, 0.117], ["O", "2i", 0.0704, 0.4552, 0.658], ["O", "2i", 0.1859, 0.9081, 0.8465], ["O", "2i", 0.1184, 0.8, 0.2374], ["O", "2i", 0.2413, 1.0032, 0.6181], ["O", "2i", 0.381, 0.5931, 0.3827], ["O", "2i", 0.4152, 0.0883, 0.1961], ["O", "2i", 0.4594, 0.2632, 0.8994]], "relaxed_in": "r²SCAN+U (U = 1 eV on Cr)", "starting_structure": "a calculated one from the Materials Project"}, "ground_state": {"method": "r²SCAN+U", "program": "our DFT code", "energy_above_hull_meV_per_atom": 34, "magnetic_order": "antiferromagnetic"}, "run_times": {"this_property": ["Our DFT code, r²SCAN+U single point with Bader charges (26 atoms, 140 k-points, spin-polarised): 2.0 min on 16 vCPUs (AMD EPYC)."]}}